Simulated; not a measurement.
{"material": "amorphous P₀.₇Hf₀.₃O₂.₃₅ on GaN", "family": "amorphous insulators on GaN and silicon carbide", "design": {"channel": "GaN", "host": "P", "guest": "Hf", "share": 0.3, "nitrogen": 0}, "what": "one periodic stack of amorphous P₀.₇Hf₀.₃O₂.₃₅ and GaN(0001), with two interfaces", "formula": "Ga120Hf10H18N120O89P24", "method": "Quenched from the melt with the learned potential PET-MAD, and partly relaxed in r²SCAN with the channel's inner planes held. The barriers use this stack's line-up, HSE06 edges for the channel, and dielectric-dependent PBE0 edges for the vibrating glass. The channel is two mirrored halves, whose backs are capped with hydrogen and face each other across a gap.", "check_against_measurements": {"summary": "Barriers for holes were compared with 18 photoemission values from three groups, mostly of simple oxides on GaN. A change of insulator within one group's values was 0.63 eV off, against 1.03 eV for predicting no change, but among the metal oxides alone it was hardly better than predicting no change. Barriers for electrons failed the same check (1.6 eV off, no better than no change), and oxynitrides, the interface's own dipole and the other properties are unchecked.", "properties": {"barrier for holes": {"bar": "missed, with an error in a change of 0.63 eV, where 0.5 was allowed and predicting no change gives 1.03", "least_change_taken_as_resolved": "0.65 eV"}}, "failed": {"barrier for electrons": "an error in a change of 1.63 eV, against a bar of 0.50 and 1.60 for predicting no change"}}, "known_limit": "Against 12 measured cases on GaN and SiC, ten of this method's conduction edges were within about 0.8 eV, as often high as low. MgO's was about 3 eV too low, and that of an oxide of Al and Ti 1.5 eV too high. So a change in the barrier for electrons between insulators was no better than predicting none.", "caveats": ["By our own rule, a cell is partly crystallised if its cations' strongest Bragg peak is over half a perfect crystal's. Glassy ones have 0.15 to 0.4 of it, and some lie between.", "The hybrid's gaps of these glasses can miss those of real films by about 2 eV either way. Silica's is 9.9 eV against a measured 8.9 (Afanas'ev and Stesmans, 2000), and MgO's barriers on GaN are 2.3 eV for holes and 0.1 for electrons, against a measured 1.2 and 2.8 (Supardan and colleagues, 2019)."], "quench_ps": 13.8, "partly_crystallised": false, "strongest_bragg_peak_of_the_cations": 0.238, "barriers_ev": {"electrons": 4.121, "holes": 1.633}, "r2scan_gap_at_one_k_point_ev": 1.299, "largest_force_left_ev_angstrom": 0.115, "structure_from_learned_potential": {"lattice_angstrom": [[9.567, 5.524, 0.0], [-9.567, 5.524, 0.0], [0.0, 0.0, 48.123]], "sites_fractional": [["Ga", 0.9915, 0.4964, 0.5827], ["Ga", 0.1607, 0.8297, 0.582], ["Ga", 0.9981, 0.9997, 0.581], ["Ga", 0.169, 0.3324, 0.5815], ["Ga", 0.3237, 0.6591, 0.5839], ["Ga", 0.3459, 0.1693, 0.5815], ["Ga", 0.5003, 0.5078, 0.5792], ["Ga", 0.6672, 0.8368, 0.5814], ["Ga", 0.4896, 0.9955, 0.5842], ["Ga", 0.6513, 0.3243, 0.5866], ["Ga", 0.8291, 0.6708, 0.5862], ["Ga", 0.8334, 0.1677, 0.5795], ["N", 0.1599, 0.6628, 0.5701], ["N", 0.3264, 0.9941, 0.5687], ["N", 0.172, 0.1654, 0.5706], ["N", 0.3301, 0.501, 0.5683], ["N", 0.4936, 0.8281, 0.5708], ["N", 0.5015, 0.343, 0.5683], ["N", 0.6699, 0.6731, 0.5688], ["N", 0.8334, 0.0015, 0.5671], ["N", 0.661, 0.1634, 0.5711], ["N", 0.8227, 0.4974, 0.572], ["N", 0.9965, 0.8315, 0.5701], ["N", 0.0023, 0.3354, 0.5693], ["Ga", 0.1661, 0.666, 0.5292], ["Ga", 0.3325, 0.9988, 0.5286], ["Ga", 0.1678, 0.1664, 0.5292], ["Ga", 0.333, 0.5008, 0.5283], ["Ga", 0.4989, 0.8324, 0.5297], ["Ga", 0.5012, 0.3348, 0.5284], ["Ga", 0.6686, 0.6683, 0.5287], ["Ga", 0.8331, 0.9997, 0.5277], ["Ga", 0.6649, 0.1665, 0.5296], ["Ga", 0.8306, 0.4998, 0.5305], ["Ga", 0.999, 0.8322, 0.5293], ["Ga", 0.0008, 0.3343, 0.5286], ["N", 0.0, 0.5, 0.5158], ["N", 0.1667, 0.8333, 0.5158], ["N", 0.0, 0.0, 0.5158], ["N", 0.1667, 0.3333, 0.5158], ["N", 0.3333, 0.6667, 0.5158], ["N", 0.3333, 0.1667, 0.5158], ["N", 0.5, 0.5, 0.5158], ["N", 0.6667, 0.8333, 0.5158], ["N", 0.5, 0.0, 0.5158], ["N", 0.6667, 0.3333, 0.5158], ["N", 0.8333, 0.6667, 0.5158], ["N", 0.8333, 0.1667, 0.5158], ["Ga", 0.0, 0.5, 0.4751], ["Ga", 0.1667, 0.8333, 0.4751], ["Ga", 0.0, 0.0, 0.4751], ["Ga", 0.1667, 0.3333, 0.4751], ["Ga", 0.3333, 0.6667, 0.4751], ["Ga", 0.3333, 0.1667, 0.4751], ["Ga", 0.5, 0.5, 0.4751], ["Ga", 0.6667, 0.8333, 0.4751], ["Ga", 0.5, 0.0, 0.4751], ["Ga", 0.6667, 0.3333, 0.4751], ["Ga", 0.8333, 0.6667, 0.4751], ["Ga", 0.8333, 0.1667, 0.4751], ["N", 0.1667, 0.6667, 0.4618], ["N", 0.3333, 1.0, 0.4618], ["N", 0.1667, 0.1667, 0.4618], ["N", 0.3333, 0.5, 0.4618], ["N", 0.5, 0.8333, 0.4618], ["N", 0.5, 0.3333, 0.4618], ["N", 0.6667, 0.6667, 0.4618], ["N", 0.8333, 1.0, 0.4618], ["N", 0.6667, 0.1667, 0.4618], ["N", 0.8333, 0.5, 0.4618], ["N", 0.0, 0.8333, 0.4618], ["N", 1.0, 0.3333, 0.4618], ["Ga", 0.1667, 0.6667, 0.4211], ["Ga", 0.3333, 1.0, 0.4211], ["Ga", 0.1667, 0.1667, 0.4211], ["Ga", 0.3333, 0.5, 0.4211], ["Ga", 0.5, 0.8333, 0.4211], ["Ga", 0.5, 0.3333, 0.4211], ["Ga", 0.6667, 0.6667, 0.4211], ["Ga", 0.8333, 1.0, 0.4211], ["Ga", 0.6667, 0.1667, 0.4211], ["Ga", 0.8333, 0.5, 0.4211], ["Ga", 0.0, 0.8333, 0.4211], ["Ga", 1.0, 0.3333, 0.4211], ["N", 0.0, 0.5, 0.4078], ["N", 0.1667, 0.8333, 0.4078], ["N", 0.0, 0.0, 0.4078], ["N", 0.1667, 0.3333, 0.4078], ["N", 0.3333, 0.6667, 0.4078], ["N", 0.3333, 0.1667, 0.4078], ["N", 0.5, 0.5, 0.4078], ["N", 0.6667, 0.8333, 0.4078], ["N", 0.5, 0.0, 0.4078], ["N", 0.6667, 0.3333, 0.4078], ["N", 0.8333, 0.6667, 0.4078], ["N", 0.8333, 0.1667, 0.4078], ["Ga", 0.0, 0.5, 0.3672], ["Ga", 0.1667, 0.8333, 0.3672], ["Ga", 0.0, 0.0, 0.3672], ["Ga", 0.1667, 0.3333, 0.3672], ["Ga", 0.3333, 0.6667, 0.3672], ["Ga", 0.3333, 0.1667, 0.3672], ["Ga", 0.5, 0.5, 0.3672], ["Ga", 0.6667, 0.8333, 0.3672], ["Ga", 0.5, 0.0, 0.3672], ["Ga", 0.6667, 0.3333, 0.3672], ["Ga", 0.8333, 0.6667, 0.3672], ["Ga", 0.8333, 0.1667, 0.3672], ["N", 0.1667, 0.6667, 0.3539], ["N", 0.3333, 1.0, 0.3539], ["N", 0.1667, 0.1667, 0.3539], ["N", 0.3333, 0.5, 0.3539], ["N", 0.5, 0.8333, 0.3539], ["N", 0.5, 0.3333, 0.3539], ["N", 0.6667, 0.6667, 0.3539], ["N", 0.8333, 1.0, 0.3539], ["N", 0.6667, 0.1667, 0.3539], ["N", 0.8333, 0.5, 0.3539], ["N", 0.0, 0.8333, 0.3539], ["N", 1.0, 0.3333, 0.3539], ["H", 0.3333, 1.0, 0.3327], ["H", 0.1667, 0.1667, 0.3327], ["H", 0.3333, 0.5, 0.3327], ["H", 0.5, 0.8333, 0.3327], ["H", 0.6667, 0.6667, 0.3327], ["H", 0.6667, 0.1667, 0.3327], ["H", 0.8333, 0.5, 0.3327], ["H", 0.0, 0.8333, 0.3327], ["H", 1.0, 0.3333, 0.3327], ["Ga", 0.9996, 0.4879, 0.9982], ["Ga", 0.1698, 0.8297, 0.0014], ["Ga", 0.9992, 0.9954, 0.9979], ["Ga", 0.1674, 0.3421, 0.9998], ["Ga", 0.3338, 0.6543, 0.9962], ["Ga", 0.3359, 0.1729, 0.0019], ["Ga", 0.505, 0.4973, 0.001], ["Ga", 0.6687, 0.8296, 0.0019], ["Ga", 0.5001, 0.0004, 0.001], ["Ga", 0.6696, 0.3338, 0.0018], ["Ga", 0.8346, 0.658, 0.9993], ["Ga", 0.8255, 0.1595, 0.9998], ["N", 0.1685, 0.6595, 0.0112], ["N", 0.3328, 0.0028, 0.0134], ["N", 0.1615, 0.1658, 0.0114], ["N", 0.3401, 0.4989, 0.0141], ["N", 0.4982, 0.8304, 0.0126], ["N", 0.5034, 0.3329, 0.0149], ["N", 0.6728, 0.6635, 0.0143], ["N", 0.8367, 0.9971, 0.0125], ["N", 0.6659, 0.166, 0.0145], ["N", 0.8391, 0.4983, 0.0147], ["N", 0.0012, 0.8315, 0.0115], ["N", 0.9924, 0.3221, 0.0137], ["Ga", 0.167, 0.664, 0.0529], ["Ga", 0.3339, 0.0009, 0.0542], ["Ga", 0.165, 0.1668, 0.0533], ["Ga", 0.3346, 0.5007, 0.054], ["Ga", 0.4989, 0.8322, 0.0534], ["Ga", 0.5012, 0.3341, 0.0548], ["Ga", 0.6677, 0.6656, 0.0542], ["Ga", 0.8343, 0.0002, 0.0536], ["Ga", 0.6672, 0.1672, 0.0544], ["Ga", 0.8346, 0.5001, 0.0541], ["Ga", 0.9993, 0.8328, 0.0533], ["Ga", 0.9984, 0.332, 0.0538], ["N", 0.0, 0.5, 0.0673], ["N", 0.1667, 0.8333, 0.0673], ["N", 0.0, 0.0, 0.0673], ["N", 0.1667, 0.3333, 0.0673], ["N", 0.3333, 0.6667, 0.0673], ["N", 0.3333, 0.1667, 0.0673], ["N", 0.5, 0.5, 0.0673], ["N", 0.6667, 0.8333, 0.0673], ["N", 0.5, 0.0, 0.0673], ["N", 0.6667, 0.3333, 0.0673], ["N", 0.8333, 0.6667, 0.0673], ["N", 0.8333, 0.1667, 0.0673], ["Ga", 0.0, 0.5, 0.1079], ["Ga", 0.1667, 0.8333, 0.1079], ["Ga", 0.0, 0.0, 0.1079], ["Ga", 0.1667, 0.3333, 0.1079], ["Ga", 0.3333, 0.6667, 0.1079], ["Ga", 0.3333, 0.1667, 0.1079], ["Ga", 0.5, 0.5, 0.1079], ["Ga", 0.6667, 0.8333, 0.1079], ["Ga", 0.5, 0.0, 0.1079], ["Ga", 0.6667, 0.3333, 0.1079], ["Ga", 0.8333, 0.6667, 0.1079], ["Ga", 0.8333, 0.1667, 0.1079], ["N", 0.1667, 0.6667, 0.1212], ["N", 0.3333, 1.0, 0.1212], ["N", 0.1667, 0.1667, 0.1212], ["N", 0.3333, 0.5, 0.1212], ["N", 0.5, 0.8333, 0.1212], ["N", 0.5, 0.3333, 0.1212], ["N", 0.6667, 0.6667, 0.1212], ["N", 0.8333, 1.0, 0.1212], ["N", 0.6667, 0.1667, 0.1212], ["N", 0.8333, 0.5, 0.1212], ["N", 0.0, 0.8333, 0.1212], ["N", 1.0, 0.3333, 0.1212], ["Ga", 0.1667, 0.6667, 0.1619], ["Ga", 0.3333, 1.0, 0.1619], ["Ga", 0.1667, 0.1667, 0.1619], ["Ga", 0.3333, 0.5, 0.1619], ["Ga", 0.5, 0.8333, 0.1619], ["Ga", 0.5, 0.3333, 0.1619], ["Ga", 0.6667, 0.6667, 0.1619], ["Ga", 0.8333, 1.0, 0.1619], ["Ga", 0.6667, 0.1667, 0.1619], ["Ga", 0.8333, 0.5, 0.1619], ["Ga", 0.0, 0.8333, 0.1619], ["Ga", 1.0, 0.3333, 0.1619], ["N", 0.0, 0.5, 0.1752], ["N", 0.1667, 0.8333, 0.1752], ["N", 0.0, 0.0, 0.1752], ["N", 0.1667, 0.3333, 0.1752], ["N", 0.3333, 0.6667, 0.1752], ["N", 0.3333, 0.1667, 0.1752], ["N", 0.5, 0.5, 0.1752], ["N", 0.6667, 0.8333, 0.1752], ["N", 0.5, 0.0, 0.1752], ["N", 0.6667, 0.3333, 0.1752], ["N", 0.8333, 0.6667, 0.1752], ["N", 0.8333, 0.1667, 0.1752], ["Ga", 0.0, 0.5, 0.2159], ["Ga", 0.1667, 0.8333, 0.2159], ["Ga", 0.0, 0.0, 0.2159], ["Ga", 0.1667, 0.3333, 0.2159], ["Ga", 0.3333, 0.6667, 0.2159], ["Ga", 0.3333, 0.1667, 0.2159], ["Ga", 0.5, 0.5, 0.2159], ["Ga", 0.6667, 0.8333, 0.2159], ["Ga", 0.5, 0.0, 0.2159], ["Ga", 0.6667, 0.3333, 0.2159], ["Ga", 0.8333, 0.6667, 0.2159], ["Ga", 0.8333, 0.1667, 0.2159], ["N", 0.1667, 0.6667, 0.2292], ["N", 0.3333, 1.0, 0.2292], ["N", 0.1667, 0.1667, 0.2292], ["N", 0.3333, 0.5, 0.2292], ["N", 0.5, 0.8333, 0.2292], ["N", 0.5, 0.3333, 0.2292], ["N", 0.6667, 0.6667, 0.2292], ["N", 0.8333, 1.0, 0.2292], ["N", 0.6667, 0.1667, 0.2292], ["N", 0.8333, 0.5, 0.2292], ["N", 0.0, 0.8333, 0.2292], ["N", 1.0, 0.3333, 0.2292], ["H", 0.3333, 1.0, 0.2504], ["H", 0.1667, 0.1667, 0.2504], ["H", 0.3333, 0.5, 0.2504], ["H", 0.5, 0.8333, 0.2504], ["H", 0.6667, 0.6667, 0.2504], ["H", 0.6667, 0.1667, 0.2504], ["H", 0.8333, 0.5, 0.2504], ["H", 0.0, 0.8333, 0.2504], ["H", 1.0, 0.3333, 0.2504], ["O", 0.2056, 0.3421, 0.6197], ["O", 0.0051, 0.0261, 0.7202], ["O", 0.73, 0.0855, 0.7], ["P", 0.4946, 0.514, 0.646], ["O", 0.9185, 0.4339, 0.9627], ["O", 0.281, 0.584, 0.904], ["O", 0.247, 0.5861, 0.6205], ["P", 0.8117, 0.4761, 0.9508], ["O", 0.8467, 0.3263, 0.6651], ["P", 0.0877, 0.0371, 0.6925], ["O", 0.3214, 0.0265, 0.6501], ["O", 0.2194, 0.8532, 0.9644], ["P", 0.1841, 0.7895, 0.9356], ["P", 0.371, 0.1887, 0.7175], ["O", 0.237, 0.0887, 0.9355], ["O", 0.716, 0.7945, 0.7861], ["O", 0.7226, 0.1002, 0.876], ["P", 0.5476, 0.6768, 0.9516], ["O", 0.3357, 0.2996, 0.7257], ["P", 0.7648, 0.7078, 0.7198], ["O", 0.5948, 0.0928, 0.6592], ["O", 0.8649, 0.771, 0.7472], ["O", 0.4795, 0.417, 0.779], ["Hf", 0.1839, 0.104, 0.8677], ["O", 0.6895, 0.9448, 0.8344], ["P", 0.2499, 0.0152, 0.8063], ["O", 0.5189, 0.0478, 0.964], ["O", 0.5553, 0.6805, 0.9202], ["O", 0.5129, 0.5619, 0.616], ["O", 0.3115, 0.8518, 0.9172], ["O", 0.4461, 0.3006, 0.9196], ["P", 0.8856, 0.3517, 0.8208], ["O", 0.9684, 0.0109, 0.6187], ["Hf", 0.2974, 0.2403, 0.7713], ["O", 0.1135, 0.2185, 0.7564], ["O", 0.3524, 0.2747, 0.9684], ["O", 0.9616, 0.1032, 0.8074], ["O", 0.7963, 0.6079, 0.7046], ["O", 0.1599, 0.8184, 0.6216], ["O", 0.3623, 0.5195, 0.657], ["O", 0.8332, 0.71, 0.623], ["O", 0.5084, 0.8598, 0.8705], ["O", 0.6723, 0.1876, 0.925], ["O", 0.6794, 0.7989, 0.9645], ["O", 0.8531, 0.3574, 0.8516], ["O", 0.5982, 0.9383, 0.9286], ["P", 0.9861, 0.1377, 0.7391], ["Hf", 0.543, 0.1146, 0.8009], ["O", 0.3896, 0.1331, 0.745], ["O", 0.349, 0.0906, 0.8865], ["O", 0.5978, 0.3041, 0.8807], ["P", 0.7329, 0.6962, 0.7678], ["O", 0.7013, 0.8884, 0.619], ["Hf", 0.5052, 0.2126, 0.6512], ["O", 0.6693, 0.373, 0.9644], ["O", 0.0458, 0.0187, 0.9018], ["O", 0.215, 0.2934, 0.8055], ["O", 0.3609, 0.2971, 0.8707], ["O", 0.5425, 0.0588, 0.8405], ["O", 0.326, 0.9353, 0.8017], ["O", 0.7657, 0.8082, 0.6989], ["P", 0.2226, 0.4616, 0.6387], ["P", 0.3139, 0.2558, 0.9382], ["O", 0.0173, 0.8992, 0.6768], ["O", 0.1736, 0.9885, 0.8349], ["P", 0.6425, 0.0711, 0.9451], ["O", 0.9974, 0.975, 0.9557], ["O", 0.4784, 0.2238, 0.6943], ["O", 0.4164, 0.9033, 0.6192], ["O", 0.8903, 0.5656, 0.6592], ["Hf", 0.7585, 0.0035, 0.7948], ["O", 0.8086, 0.4676, 0.9195], ["P", 0.4493, 0.25, 0.8877], ["O", 0.2227, 0.3102, 0.9279], ["O", 0.619, 0.6075, 0.6633], ["O", 0.2315, 0.0587, 0.7024], ["O", 0.7043, 0.3633, 0.6301], ["O", 0.4525, 0.9552, 0.7014], ["O", 0.9584, 0.4592, 0.6205], ["O", 0.1679, 0.4502, 0.9703], ["O", 0.523, 0.537, 0.9629], ["Hf", 0.442, 0.7739, 0.9071], ["O", 0.8519, 0.0528, 0.7544], ["O", 0.9814, 0.2413, 0.7183], ["O", 0.3775, 0.1705, 0.8059], ["O", 0.3192, 0.6774, 0.7055], ["O", 0.033, 0.3494, 0.8209], ["P", 0.6196, 0.9942, 0.8557], ["O", 0.6094, 0.4487, 0.8258], ["P", 0.855, 0.4325, 0.6438], ["P", 0.3853, 0.7996, 0.6881], ["O", 0.9031, 0.4659, 0.8031], ["O", 0.079, 0.84, 0.9238], ["O", 0.108, 0.4057, 0.6601], ["O", 0.0929, 0.2014, 0.851], ["O", 0.7775, 0.2007, 0.809], ["O", 0.8479, 0.154, 0.6176], ["O", 0.6317, 0.6428, 0.7406], ["P", 0.0784, 0.9795, 0.9301], ["O", 0.8404, 0.0296, 0.6597], ["O", 0.7353, 0.5734, 0.7812], ["O", 0.1063, 0.6335, 0.9349], ["O", 0.4535, 0.3615, 0.648], ["O", 0.538, 0.8504, 0.6743], ["O", 0.4167, 0.6932, 0.9593], ["P", 0.2972, 0.8898, 0.6375], ["O", 0.4772, 0.1839, 0.6092], ["O", 0.1003, 0.1609, 0.6766], ["O", 0.161, 0.0221, 0.7828], ["O", 0.7738, 0.108, 0.9629], ["O", 0.2857, 0.7921, 0.6632], ["O", 0.8549, 0.6265, 0.9614], ["Hf", 0.9441, 0.2231, 0.6783], ["P", 0.605, 0.4273, 0.7959], ["P", 0.8385, 0.0171, 0.6283], ["O", 0.9715, 0.3426, 0.9066], ["Hf", 0.1336, 0.4585, 0.929], ["O", 0.5924, 0.9979, 0.7796], ["P", 0.5983, 0.0119, 0.6842], ["Hf", 0.8359, 0.7143, 0.6635], ["O", 0.629, 0.3109, 0.7845], ["P", 0.0771, 0.2359, 0.8205], ["Hf", 0.7889, 0.3021, 0.8918]]}, "structure_after_r2scan": {"lattice_angstrom": [[9.567, 5.524, 0.0], [-9.567, 5.524, 0.0], [0.0, 0.0, 48.123]], "sites_fractional": [["Ga", 0.992, 0.4982, 0.5831], ["Ga", 0.1618, 0.8315, 0.5825], ["Ga", 0.999, 0.0012, 0.5814], ["Ga", 0.17, 0.3343, 0.5819], ["Ga", 0.3246, 0.6609, 0.5841], ["Ga", 0.3473, 0.1711, 0.5818], ["Ga", 0.5015, 0.51, 0.5794], ["Ga", 0.6676, 0.8382, 0.5819], ["Ga", 0.4904, 0.9976, 0.5847], ["Ga", 0.6515, 0.3254, 0.5869], ["Ga", 0.83, 0.6724, 0.5865], ["Ga", 0.8341, 0.1693, 0.5799], ["N", 0.1606, 0.6644, 0.5703], ["N", 0.3276, 0.9957, 0.5688], ["N", 0.1729, 0.1672, 0.5709], ["N", 0.3309, 0.5025, 0.5684], ["N", 0.4943, 0.8299, 0.571], ["N", 0.5025, 0.345, 0.5684], ["N", 0.6712, 0.6753, 0.5689], ["N", 0.8344, 0.0031, 0.5673], ["N", 0.6619, 0.1648, 0.5712], ["N", 0.8234, 0.4987, 0.5721], ["N", 0.9978, 0.8333, 0.5703], ["N", 0.003, 0.337, 0.5695], ["Ga", 0.1661, 0.6663, 0.5294], ["Ga", 0.3325, 0.9989, 0.5287], ["Ga", 0.168, 0.1667, 0.5293], ["Ga", 0.3331, 0.5009, 0.5284], ["Ga", 0.499, 0.8326, 0.5298], ["Ga", 0.5014, 0.3351, 0.5285], ["Ga", 0.6689, 0.6687, 0.5289], ["Ga", 0.8332, 0.9999, 0.5279], ["Ga", 0.665, 0.1666, 0.5297], ["Ga", 0.8306, 0.5, 0.5306], ["Ga", 0.9991, 0.8324, 0.5295], ["Ga", 0.0009, 0.3346, 0.5288], ["N", 0.0, 0.5, 0.5158], ["N", 0.1667, 0.8333, 0.5158], ["N", 0.0, 0.0, 0.5158], ["N", 0.1667, 0.3333, 0.5158], ["N", 0.3333, 0.6667, 0.5158], ["N", 0.3333, 0.1667, 0.5158], ["N", 0.5, 0.5, 0.5158], ["N", 0.6667, 0.8333, 0.5158], ["N", 0.5, 0.0, 0.5158], ["N", 0.6667, 0.3333, 0.5158], ["N", 0.8333, 0.6667, 0.5158], ["N", 0.8333, 0.1667, 0.5158], ["Ga", 0.0, 0.5, 0.4751], ["Ga", 0.1667, 0.8333, 0.4751], ["Ga", 0.0, 0.0, 0.4751], ["Ga", 0.1667, 0.3333, 0.4751], ["Ga", 0.3333, 0.6667, 0.4751], ["Ga", 0.3333, 0.1667, 0.4751], ["Ga", 0.5, 0.5, 0.4751], ["Ga", 0.6667, 0.8333, 0.4751], ["Ga", 0.5, 0.0, 0.4751], ["Ga", 0.6667, 0.3333, 0.4751], ["Ga", 0.8333, 0.6667, 0.4751], ["Ga", 0.8333, 0.1667, 0.4751], ["N", 0.1667, 0.6667, 0.4618], ["N", 0.3333, 1.0, 0.4618], ["N", 0.1667, 0.1667, 0.4618], ["N", 0.3333, 0.5, 0.4618], ["N", 0.5, 0.8333, 0.4618], ["N", 0.5, 0.3333, 0.4618], ["N", 0.6667, 0.6667, 0.4618], ["N", 0.8333, 1.0, 0.4618], ["N", 0.6667, 0.1667, 0.4618], ["N", 0.8333, 0.5, 0.4618], ["N", 0.0, 0.8333, 0.4618], ["N", 1.0, 0.3333, 0.4618], ["Ga", 0.1667, 0.6667, 0.4211], ["Ga", 0.3333, 1.0, 0.4211], ["Ga", 0.1667, 0.1667, 0.4211], ["Ga", 0.3333, 0.5, 0.4211], ["Ga", 0.5, 0.8333, 0.4211], ["Ga", 0.5, 0.3333, 0.4211], ["Ga", 0.6667, 0.6667, 0.4211], ["Ga", 0.8333, 1.0, 0.4211], ["Ga", 0.6667, 0.1667, 0.4211], ["Ga", 0.8333, 0.5, 0.4211], ["Ga", 0.0, 0.8333, 0.4211], ["Ga", 1.0, 0.3333, 0.4211], ["N", 0.0, 0.5, 0.4078], ["N", 0.1667, 0.8333, 0.4078], ["N", 0.0, 0.0, 0.4078], ["N", 0.1667, 0.3333, 0.4078], ["N", 0.3333, 0.6667, 0.4078], ["N", 0.3333, 0.1667, 0.4078], ["N", 0.5, 0.5, 0.4078], ["N", 0.6667, 0.8333, 0.4078], ["N", 0.5, 0.0, 0.4078], ["N", 0.6667, 0.3333, 0.4078], ["N", 0.8333, 0.6667, 0.4078], ["N", 0.8333, 0.1667, 0.4078], ["Ga", 0.0, 0.5, 0.3672], ["Ga", 0.1667, 0.8333, 0.3672], ["Ga", 0.0, 0.0, 0.3672], ["Ga", 0.1667, 0.3333, 0.3672], ["Ga", 0.3333, 0.6667, 0.3672], ["Ga", 0.3333, 0.1667, 0.3672], ["Ga", 0.5, 0.5, 0.3672], ["Ga", 0.6667, 0.8333, 0.3672], ["Ga", 0.5, 0.0, 0.3672], ["Ga", 0.6667, 0.3333, 0.3672], ["Ga", 0.8333, 0.6667, 0.3672], ["Ga", 0.8333, 0.1667, 0.3672], ["N", 0.1667, 0.6667, 0.3539], ["N", 0.3333, 1.0, 0.3539], ["N", 0.1667, 0.1667, 0.3539], ["N", 0.3333, 0.5, 0.3539], ["N", 0.5, 0.8333, 0.3539], ["N", 0.5, 0.3333, 0.3539], ["N", 0.6667, 0.6667, 0.3539], ["N", 0.8333, 1.0, 0.3539], ["N", 0.6667, 0.1667, 0.3539], ["N", 0.8333, 0.5, 0.3539], ["N", 0.0, 0.8333, 0.3539], ["N", 1.0, 0.3333, 0.3539], ["H", 0.3333, 1.0, 0.3327], ["H", 0.1667, 0.1667, 0.3327], ["H", 0.3333, 0.5, 0.3327], ["H", 0.5, 0.8333, 0.3327], ["H", 0.6667, 0.6667, 0.3327], ["H", 0.6667, 0.1667, 0.3327], ["H", 0.8333, 0.5, 0.3327], ["H", 0.0, 0.8333, 0.3327], ["H", 1.0, 0.3333, 0.3327], ["Ga", 0.9979, 0.488, 0.9986], ["Ga", 0.17, 0.8295, 0.0013], ["Ga", 0.9996, 0.9956, 0.998], ["Ga", 0.1675, 0.3422, 0.9993], ["Ga", 0.3355, 0.6574, 0.9967], ["Ga", 0.3355, 0.1736, 0.0019], ["Ga", 0.5042, 0.498, 0.0007], ["Ga", 0.6688, 0.8302, 0.0019], ["Ga", 0.5003, 0.0014, 0.0008], ["Ga", 0.6691, 0.3348, 0.0019], ["Ga", 0.8345, 0.6587, 0.9996], ["Ga", 0.8259, 0.1602, 0.9996], ["N", 0.1684, 0.6593, 0.0114], ["N", 0.3329, 0.0032, 0.0132], ["N", 0.1616, 0.1661, 0.0115], ["N", 0.3396, 0.4999, 0.014], ["N", 0.4992, 0.8322, 0.0127], ["N", 0.5027, 0.3338, 0.0148], ["N", 0.6724, 0.6638, 0.0143], ["N", 0.837, 0.9976, 0.0126], ["N", 0.6663, 0.167, 0.0144], ["N", 0.8382, 0.4989, 0.015], ["N", 0.0017, 0.8316, 0.0117], ["N", 0.9927, 0.3229, 0.0137], ["Ga", 0.1669, 0.664, 0.0529], ["Ga", 0.334, 0.001, 0.054], ["Ga", 0.1648, 0.1669, 0.0532], ["Ga", 0.3344, 0.5007, 0.0538], ["Ga", 0.4991, 0.8326, 0.0534], ["Ga", 0.5011, 0.3344, 0.0547], ["Ga", 0.6676, 0.6656, 0.0541], ["Ga", 0.8344, 0.0004, 0.0535], ["Ga", 0.6673, 0.1673, 0.0542], ["Ga", 0.8343, 0.5002, 0.0543], ["Ga", 0.9994, 0.8329, 0.0533], ["Ga", 0.9984, 0.332, 0.0537], ["N", 0.0, 0.5, 0.0673], ["N", 0.1667, 0.8333, 0.0673], ["N", 0.0, 0.0, 0.0673], ["N", 0.1667, 0.3333, 0.0673], ["N", 0.3333, 0.6667, 0.0673], ["N", 0.3333, 0.1667, 0.0673], ["N", 0.5, 0.5, 0.0673], ["N", 0.6667, 0.8333, 0.0673], ["N", 0.5, 0.0, 0.0673], ["N", 0.6667, 0.3333, 0.0673], ["N", 0.8333, 0.6667, 0.0673], ["N", 0.8333, 0.1667, 0.0673], ["Ga", 0.0, 0.5, 0.1079], ["Ga", 0.1667, 0.8333, 0.1079], ["Ga", 0.0, 0.0, 0.1079], ["Ga", 0.1667, 0.3333, 0.1079], ["Ga", 0.3333, 0.6667, 0.1079], ["Ga", 0.3333, 0.1667, 0.1079], ["Ga", 0.5, 0.5, 0.1079], ["Ga", 0.6667, 0.8333, 0.1079], ["Ga", 0.5, 0.0, 0.1079], ["Ga", 0.6667, 0.3333, 0.1079], ["Ga", 0.8333, 0.6667, 0.1079], ["Ga", 0.8333, 0.1667, 0.1079], ["N", 0.1667, 0.6667, 0.1212], ["N", 0.3333, 1.0, 0.1212], ["N", 0.1667, 0.1667, 0.1212], ["N", 0.3333, 0.5, 0.1212], ["N", 0.5, 0.8333, 0.1212], ["N", 0.5, 0.3333, 0.1212], ["N", 0.6667, 0.6667, 0.1212], ["N", 0.8333, 1.0, 0.1212], ["N", 0.6667, 0.1667, 0.1212], ["N", 0.8333, 0.5, 0.1212], ["N", 0.0, 0.8333, 0.1212], ["N", 1.0, 0.3333, 0.1212], ["Ga", 0.1667, 0.6667, 0.1619], ["Ga", 0.3333, 1.0, 0.1619], ["Ga", 0.1667, 0.1667, 0.1619], ["Ga", 0.3333, 0.5, 0.1619], ["Ga", 0.5, 0.8333, 0.1619], ["Ga", 0.5, 0.3333, 0.1619], ["Ga", 0.6667, 0.6667, 0.1619], ["Ga", 0.8333, 1.0, 0.1619], ["Ga", 0.6667, 0.1667, 0.1619], ["Ga", 0.8333, 0.5, 0.1619], ["Ga", 0.0, 0.8333, 0.1619], ["Ga", 1.0, 0.3333, 0.1619], ["N", 0.0, 0.5, 0.1752], ["N", 0.1667, 0.8333, 0.1752], ["N", 0.0, 0.0, 0.1752], ["N", 0.1667, 0.3333, 0.1752], ["N", 0.3333, 0.6667, 0.1752], ["N", 0.3333, 0.1667, 0.1752], ["N", 0.5, 0.5, 0.1752], ["N", 0.6667, 0.8333, 0.1752], ["N", 0.5, 0.0, 0.1752], ["N", 0.6667, 0.3333, 0.1752], ["N", 0.8333, 0.6667, 0.1752], ["N", 0.8333, 0.1667, 0.1752], ["Ga", 0.0, 0.5, 0.2159], ["Ga", 0.1667, 0.8333, 0.2159], ["Ga", 0.0, 0.0, 0.2159], ["Ga", 0.1667, 0.3333, 0.2159], ["Ga", 0.3333, 0.6667, 0.2159], ["Ga", 0.3333, 0.1667, 0.2159], ["Ga", 0.5, 0.5, 0.2159], ["Ga", 0.6667, 0.8333, 0.2159], ["Ga", 0.5, 0.0, 0.2159], ["Ga", 0.6667, 0.3333, 0.2159], ["Ga", 0.8333, 0.6667, 0.2159], ["Ga", 0.8333, 0.1667, 0.2159], ["N", 0.1667, 0.6667, 0.2292], ["N", 0.3333, 1.0, 0.2292], ["N", 0.1667, 0.1667, 0.2292], ["N", 0.3333, 0.5, 0.2292], ["N", 0.5, 0.8333, 0.2292], ["N", 0.5, 0.3333, 0.2292], ["N", 0.6667, 0.6667, 0.2292], ["N", 0.8333, 1.0, 0.2292], ["N", 0.6667, 0.1667, 0.2292], ["N", 0.8333, 0.5, 0.2292], ["N", 0.0, 0.8333, 0.2292], ["N", 1.0, 0.3333, 0.2292], ["H", 0.3333, 1.0, 0.2504], ["H", 0.1667, 0.1667, 0.2504], ["H", 0.3333, 0.5, 0.2504], ["H", 0.5, 0.8333, 0.2504], ["H", 0.6667, 0.6667, 0.2504], ["H", 0.6667, 0.1667, 0.2504], ["H", 0.8333, 0.5, 0.2504], ["H", 0.0, 0.8333, 0.2504], ["H", 1.0, 0.3333, 0.2504], ["O", 0.2075, 0.3469, 0.62], ["O", 0.0095, 0.0407, 0.7203], ["O", 0.7343, 0.0917, 0.7004], ["P", 0.4982, 0.5199, 0.6459], ["O", 0.9145, 0.4336, 0.9636], ["O", 0.2857, 0.5858, 0.903], ["O", 0.2517, 0.5925, 0.6209], ["P", 0.8106, 0.4777, 0.9513], ["O", 0.8501, 0.333, 0.6651], ["P", 0.0929, 0.0474, 0.693], ["O", 0.3243, 0.0329, 0.6507], ["O", 0.2208, 0.8474, 0.9644], ["P", 0.1846, 0.785, 0.9354], ["P", 0.3763, 0.2047, 0.7179], ["O", 0.2378, 0.0841, 0.9356], ["O", 0.7187, 0.8158, 0.7856], ["O", 0.7227, 0.1075, 0.8757], ["P", 0.5446, 0.6781, 0.9515], ["O", 0.3394, 0.3152, 0.7251], ["P", 0.7669, 0.7208, 0.7199], ["O", 0.5986, 0.1002, 0.6598], ["O", 0.8666, 0.7869, 0.7473], ["O", 0.4825, 0.4367, 0.7796], ["Hf", 0.1825, 0.1064, 0.8677], ["O", 0.6947, 0.9594, 0.8334], ["P", 0.254, 0.0318, 0.8054], ["O", 0.5192, 0.0469, 0.9638], ["O", 0.555, 0.6833, 0.9201], ["O", 0.5164, 0.5693, 0.616], ["O", 0.3115, 0.8492, 0.9168], ["O", 0.4472, 0.2962, 0.9197], ["P", 0.8924, 0.3708, 0.8219], ["O", 0.97, 0.0141, 0.6191], ["Hf", 0.3015, 0.2603, 0.7715], ["O", 0.1179, 0.2366, 0.7562], ["O", 0.3496, 0.273, 0.9682], ["O", 0.9677, 0.1229, 0.8071], ["O", 0.7986, 0.6194, 0.7055], ["O", 0.1633, 0.8248, 0.6221], ["O", 0.3656, 0.5238, 0.6572], ["O", 0.8354, 0.7148, 0.6234], ["O", 0.5101, 0.8674, 0.8691], ["O", 0.6768, 0.1923, 0.9257], ["O", 0.676, 0.7997, 0.9645], ["O", 0.854, 0.372, 0.8524], ["O", 0.5975, 0.9402, 0.9276], ["P", 0.9917, 0.1544, 0.7387], ["Hf", 0.5473, 0.1333, 0.8009], ["O", 0.4003, 0.1552, 0.7456], ["O", 0.347, 0.0906, 0.8858], ["O", 0.5966, 0.3039, 0.8804], ["P", 0.7349, 0.7153, 0.7679], ["O", 0.7028, 0.8925, 0.6193], ["Hf", 0.5081, 0.2185, 0.6518], ["O", 0.6669, 0.3756, 0.9646], ["O", 0.0461, 0.0156, 0.9018], ["O", 0.2202, 0.3137, 0.8058], ["O", 0.3603, 0.2997, 0.8712], ["O", 0.5443, 0.0692, 0.8398], ["O", 0.33, 0.9524, 0.8005], ["O", 0.7676, 0.8193, 0.6987], ["P", 0.2262, 0.4675, 0.6389], ["P", 0.3139, 0.2512, 0.9378], ["O", 0.0226, 0.9071, 0.6782], ["O", 0.1756, 0.0008, 0.8338], ["P", 0.6428, 0.0713, 0.9448], ["O", 0.9995, 0.9732, 0.9557], ["O", 0.4823, 0.2362, 0.6944], ["O", 0.4199, 0.9089, 0.62], ["O", 0.8886, 0.5704, 0.6602], ["Hf", 0.7649, 0.0252, 0.7942], ["O", 0.8093, 0.4709, 0.9199], ["P", 0.4484, 0.25, 0.8874], ["O", 0.223, 0.3044, 0.9267], ["O", 0.622, 0.6118, 0.6636], ["O", 0.2365, 0.0712, 0.7035], ["O", 0.7071, 0.3693, 0.6303], ["O", 0.4575, 0.9623, 0.7023], ["O", 0.9632, 0.4713, 0.6211], ["O", 0.1654, 0.4408, 0.9689], ["O", 0.5203, 0.5381, 0.9628], ["Hf", 0.4443, 0.7764, 0.9055], ["O", 0.857, 0.0702, 0.7539], ["O", 0.9871, 0.2566, 0.7174], ["O", 0.3805, 0.1879, 0.8061], ["O", 0.3225, 0.684, 0.706], ["O", 0.0384, 0.3652, 0.8235], ["P", 0.6214, 0.0038, 0.8549], ["O", 0.608, 0.4744, 0.827], ["P", 0.8572, 0.4398, 0.6442], ["P", 0.3886, 0.8067, 0.6888], ["O", 0.9184, 0.4902, 0.8049], ["O", 0.0782, 0.8354, 0.9242], ["O", 0.1117, 0.4138, 0.6603], ["O", 0.0986, 0.2107, 0.851], ["O", 0.7845, 0.2217, 0.8091], ["O", 0.8504, 0.1583, 0.6181], ["O", 0.6339, 0.6587, 0.7408], ["P", 0.0786, 0.9757, 0.93], ["O", 0.8427, 0.0327, 0.6599], ["O", 0.7379, 0.5953, 0.7824], ["O", 0.1082, 0.6288, 0.9349], ["O", 0.457, 0.3673, 0.6474], ["O", 0.5404, 0.8573, 0.6745], ["O", 0.4135, 0.6932, 0.9594], ["P", 0.3005, 0.896, 0.6381], ["O", 0.479, 0.1864, 0.6096], ["O", 0.1052, 0.1692, 0.6763], ["O", 0.1666, 0.0426, 0.7821], ["O", 0.7717, 0.1039, 0.963], ["O", 0.2881, 0.7998, 0.664], ["O", 0.854, 0.6279, 0.9619], ["Hf", 0.9476, 0.2293, 0.6779], ["P", 0.6066, 0.4497, 0.7974], ["P", 0.8402, 0.0206, 0.6285], ["O", 0.9716, 0.3422, 0.9066], ["Hf", 0.1397, 0.4561, 0.9276], ["O", 0.599, 0.0205, 0.7792], ["P", 0.6022, 0.0183, 0.6847], ["Hf", 0.8395, 0.7228, 0.6639], ["O", 0.6351, 0.335, 0.787], ["P", 0.0826, 0.2525, 0.8211], ["Hf", 0.7909, 0.3081, 0.8923]]}, "definitions": "The barrier for holes is the channel's valence edge less the insulator's, and that for electrons is the insulator's conduction edge less the channel's. By our own rule, the glass's valence edge passes over one filled level for every 20 anions, which in oxides usually puts it 0.2 to 0.7 eV under the highest, and with nitrogen can put it further. Its conduction edge passes over up to as many empty levels that are spread over fewer than ten atoms.", "run_times": ["r²SCAN and HSE06 on the channel's crystal (4 atoms): 11 s on 16 vCPUs (Intel Xeon).", "melt, quench and vibrations of the glass with PET-MAD, 6 runs (107 atoms): 994 to 3,502 s each on 4 vCPUs (AMD EPYC, Intel Xeon).", "r²SCAN relaxation of the glass in the DFT code, 6 runs (107 atoms): 301 to 985 s each on 16 vCPUs (AMD EPYC, Intel Xeon).", "levels of the glass in the DFT code, once with HSE06 and twice with dielectric-dependent PBE0, 6 runs (107 atoms): 343 to 1,251 s each on 16 vCPUs (AMD EPYC, Intel Xeon).", "melt and quench of the insulator on the channel with PET-MAD, 10 runs (291 atoms): 804 to 2,392 s each on 16 vCPUs (AMD EPYC, Intel Xeon).", "r²SCAN relaxation of the stack in the DFT code, 10 runs (381 atoms): 483 to 1,028 s each on 16 vCPUs (AMD EPYC, Intel Xeon)."]}